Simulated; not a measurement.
{"formula": "Sr7TeI12", "space_group": "R-3", "property": "orbital make-up of the electronic states", "method": {"name": "r²SCAN+rVV10, with Löwdin's projections of the states", "program": "our DFT code", "known_error": "In our tests on 61 crystals, our DFT code and VASP agreed within 0.05 eV on a centre and 1 point on a share nine times in ten, but another choice of orbitals often changes a share by 10 to 60% of itself, and typically moves a centre by 0.1 eV, or by 0.3 for an early metal's d and 0.7 for a metal's p."}, "notes": ["Our DFT code projects the states on free atoms' orbitals, made orthogonal by Löwdin's method, and our own script averages over energy, so counts and shares are approximate.", "A shell's centre is the mean energy of the middle 80% of its filled states, over all its element's atoms, and its marks are the means around their 10% and 90% points. Its count includes its share of the bonds, so a formally empty shell has one too.", "Energies are from the valence-band top, and states are counted down to −17 eV. A shell may have gaps between its marks, so its centre is a mean and needn't be a level. Weight in a distant band can pull a mark far out, and the centre too.", "The shares of the highest filled and the lowest empty state are means over any states that are degenerate with them. Those within 0.3 eV can differ, since a flatter band nearby can outweigh that state.", "The rest of the states lies in shells that aren't named, such as most elements' outer s, or in no orbital, as between the atoms. Most metals' empty p shells aren't projected on, so their neighbours' counts and shares take in part of that weight.", "The empty d shell of Sr is projected on for the shares, and not for the counts.", "The d shell of Sr is wide enough to take in part of the neighbours' states, so its weight in the filled states can be too high.", "These states are calculated without spin–orbit coupling, which would split I 5p and Te 5p.", "The remaining notes are on the crystal's structure and ground state.", "The gap of a halide in r²SCAN+rVV10 is typically 25 to 35% too narrow, by our tests.", "With spin–orbit coupling a gap in r²SCAN+rVV10 is usually too narrow, so it needn't be nearer the real one than the gap without."], "caution": "The crystal's structure or ground state is in some doubt; see the notes after the results.", "values": {"filled_shells": {"Te 5s": {"electrons_per_atom": 1.9, "centre_eV": -9.0, "lower_mark_eV": -9.0, "upper_mark_eV": -9.0}, "Te 5p": {"electrons_per_atom": 5.5, "centre_eV": -0.5, "lower_mark_eV": -1.7, "upper_mark_eV": -0.1}, "I 5p": {"electrons_per_atom": 5.7, "centre_eV": -1.08, "lower_mark_eV": -1.9, "upper_mark_eV": -0.4}}, "shares_within_0.3_eV_of_the_valence_band_top_percent": {"I 5p": 64, "Te 5p": 30, "Sr 4d": 6, "the rest": 1}, "shares_within_0.3_eV_of_the_conduction_band_bottom_percent": {"Sr 4d": 87, "I 5p": 6, "the rest": 7}, "shares_of_the_highest_filled_state_percent": {"I 5p": 60, "Te 5p": 36, "Sr 4d": 2, "the rest": 1}, "shares_of_the_lowest_empty_state_percent": {"Sr 4d": 89, "I 5p": 5, "the rest": 7}}, "structure": {"cell": {"a": 16.708, "c": 11.486}, "sites": [["Sr", "3a", 0, 0, 0], ["Sr", "18f", 0.0477, 0.181, 0.3306], ["Te", "3b", 0, 0, 0.5], ["I", "18f", 0.0276, 0.5888, 0.1631], ["I", "18f", 0.0477, 0.1775, 0.833]], "relaxed_in": "r²SCAN+rVV10", "starting_structure": "a calculated one from the Alexandria database"}, "ground_state": {"method": "r²SCAN+rVV10", "program": "our DFT code", "energy_above_hull_meV_per_atom": 37, "magnetic_order": "none"}, "notes_on_the_results": {"notes": ["The remaining notes are on the crystal's structure and ground state.", "The ground state's band edges weren't searched for again with spin–orbit coupling, so its gap with that may be too wide."]}, "run_times": {"this_property": ["Our DFT code, r²SCAN+rVV10 single point with density of states, 2 runs (20 atoms, 3×3×3 k-mesh, 7×7×7 k-mesh for the density of states): 2.1 to 2.3 min each on 16 vCPUs (Intel Xeon).", "Of these, the runs added for the analysis of the shells (methods run: r²SCAN+rVV10) used 33 vCPU-minutes.", "Of these, the runs added for the analysis of the band edges (methods run: r²SCAN+rVV10) used 37 vCPU-minutes.", "A calculation may also rest on runs that weren't added for it."]}}